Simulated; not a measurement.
{"formula": "Y3IrI3", "space_group": "P2_1/m", "property": "electric field gradients and quadrupole couplings", "method": {"name": "r²SCAN+rVV10", "program": "dft", "known_error": "These runs use's own PAW data, which differ from the ground state's."}, "notes": ["The gradients are for atoms at rest. Vzz is the tensor's principal value of largest size. A coupling is the size of eQVzz/h, for the isotope's tabulated quadrupole moment Q (Stone, IAEA, INDC(NDS)-0833, 2021). A site's number counts its element's sites in the structure's order.", "Spin–orbit coupling is left out, which can move the gradients at and beside Ir and I. In our tests it moved some heavy elements' by next to nothing, and Bi's in Bi₂Se₃ by over half."], "caution": "Some of these results are doubtful; see the notes after them.", "values": {"sites": {"Y1": {"Vzz_1e21_V_per_m2": -6.47, "asymmetry": 0.05}, "Y2": {"Vzz_1e21_V_per_m2": 3.26, "asymmetry": 0.18}, "Y3": {"Vzz_1e21_V_per_m2": 4.13, "asymmetry": 0.9}, "Ir": {"Vzz_1e21_V_per_m2": -20.4, "asymmetry": 0.36, "Vzz_axis": "towards a neighbouring Y", "isotope": "191Ir", "quadrupole_coupling_size_MHz": 402, "highest_NQR_line_MHz": 205}, "I1": {"Vzz_1e21_V_per_m2": 9.96, "asymmetry": 0.34, "isotope": "127I", "quadrupole_coupling_size_MHz": 166, "highest_NQR_line_MHz": 48.6}, "I2": {"Vzz_1e21_V_per_m2": -12.2, "asymmetry": 0.72, "isotope": "127I", "quadrupole_coupling_size_MHz": 203, "highest_NQR_line_MHz": 56.3}, "I3": {"Vzz_1e21_V_per_m2": -7.92, "asymmetry": 0.85, "isotope": "127I", "quadrupole_coupling_size_MHz": 132, "highest_NQR_line_MHz": 35.7}}}, "structure": {"cell": {"a": 8.707, "b": 4.235, "c": 12.113, "beta": 94.55}, "sites": [["Y", "2e", 0.1012, 0.25, 0.3213], ["Y", "2e", 0.1414, 0.25, 0.87], ["Y", "2e", 0.7434, 0.25, 0.8972], ["Ir", "2e", 0.0516, 0.25, 0.0948], ["I", "2e", 0.1464, 0.25, 0.6056], ["I", "2e", 0.5711, 0.25, 0.1358], ["I", "2e", 0.64, 0.25, 0.6315]], "relaxed_in": "r²SCAN+rVV10", "starting_structure": "a calculated one from the Materials Project"}, "ground_state": {"method": "r²SCAN+rVV10", "program": "dft", "energy_above_hull_meV_per_atom": 0, "magnetic_order": "none"}, "notes_on_the_results": {"notes": ["By Löwdin's projections in the DFT code, Ir's d orbitals hold 8.00 electrons, and dxy + dx²−y² − (dxz + dyz)/2 − dz² is +0.11, with z along the axis of Vzz. These counts move charge from anions to cations, so they compare only between sites with like neighbours, and to about 0.03 electron. A positive imbalance makes Vzz more positive, but uneven p orbitals, which aren't counted, often outweigh it.", "The gradient at Ir is less sure than the known error says.", "At Y1, Y2, Y3, I1, I2 and I3, a coarser mesh of k-points may change the gradient by up to a quarter, or by 0.04 × 10²¹ V/m² where it is small.", "Where the asymmetry is near 1, Vzz's sign and axis say little.", "The remaining notes are on the crystal's structure and ground state.", "An estimate puts this formula's other structure higher. It rests on a stored DFT result in the DFT code's r²SCAN, shifted by a fit to the scale of the DFT code's r²SCAN+rVV10. Only the shift depends on a structure that a learned potential relaxed."]}, "run_times": {"this_property": ["r²SCAN+rVV10 single point with electric field gradients (14 atoms, 440 k-points): 59 s on 16 vCPUs (Intel Xeon).", "r²SCAN+rVV10 single point with electric field gradients on a coarser k-mesh as a check (14 atoms, 192 k-points): 3.0 min on 4 vCPUs (Intel Xeon).", "r²SCAN+rVV10 single point (14 atoms, 192 k-points): 46 s on 16 vCPUs (AMD EPYC).", "Together these used 40 vCPU-minutes."]}}